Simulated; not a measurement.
{"formula": "AlV2Se4", "space_group": "Fd-3m", "property": "relaxed structure and formation energy", "method": {"name": "r²SCAN", "program": "dft", "known_error": "On magnetic metals in our tests, it missed measured formation enthalpies by 0.08 eV per atom and volumes by 2% on average. Its competing phases and elements may have used any of our builds. Put on one zero, their energies agreed within 0.13 meV per atom in nine of ten, but about one magnetic run in fifty ended in another state."}, "notes": ["A learned potential took the relaxation's first steps, and DFT finished it. No distortion of lower symmetry was looked for, except any that an order of spins or orbitals brings, so the crystal may be unstable against one.", "The hull is built from a list of measured and predicted phases of these elements, in the same method. Most of those were relaxed by a learned potential and then loosely by DFT, which in a few left the potential's cell as it was.", "In our tests the cohesive energies of 22 transition metals missed by 0.4 eV per atom on average, and a compound carries its elements' errors in proportion.", "The states at the Fermi level are averaged over about 0.1 eV.", "The formation energy is relative to fcc Al, bcc V and trigonal Se.", "Our list of phases has no other structure of this formula, so none was compared.", "Without a U, r²SCAN can turn an insulating sulfide or selenide with moments into a metal, as r²SCAN did GaV₄S₈ in our tests, though most such metals had no gap in HSE06 either.", "r²SCAN can give a metal moments that are too large, or that the real one lacks, and can choose the wrong order."], "values": {"formation_energy_eV_per_atom": -1.003, "energy_above_hull_meV_per_atom": 31, "cohesive_energy_eV_per_atom": 4.29, "band_gap_eV": 0.0, "states_at_fermi_level_per_eV_per_atom": 0.75, "unenhanced_sommerfeld_coefficient_mJ_per_K2_per_mol_of_atoms": 1.77, "density_g_per_cm3": 4.95, "volume_Å3_per_atom": 21.32, "magnetic_order": "antiferromagnetic", "kind_of_order_is_decided_in_this_method": true, "net_moment_μB_per_formula_unit": 0.0, "dimensions_of_bonding": 3, "is_polar": false, "nearest_neighbours_Å": {"Al–Se": 2.4, "V–Se": 2.59}, "neighbours": {"Al": "4 Se at 2.40 Å [AlSe₄ tetrahedron]", "V": "6 Se at 2.59 Å [VSe₆ octahedron]", "Se": "1 Al at 2.40 Å and 3 V at 2.59 Å"}, "shortest_distances_of_other_pairs_Å": {"V–V": 3.75}, "lowest_mixture_of_other_formulas": [{"formula": "V3Se4", "space_group": "C2/m", "share_of_atoms": 0.5, "formation_energy_eV_per_atom": -1.047, "structure_is_from": "the Materials Project"}, {"formula": "Al2Se3", "space_group": "Cc", "share_of_atoms": 0.357, "formation_energy_eV_per_atom": -1.006, "structure_is_from": "the Materials Project"}, {"formula": "VSe", "space_group": "P6_3/mmc", "share_of_atoms": 0.143, "formation_energy_eV_per_atom": -1.059, "structure_is_from": "the Materials Project"}], "energy_above_that_mixture_meV_per_atom": 31}, "structure": {"origin_choice": 2, "cell": {"a": 10.608}, "sites": [["Al", "8a", 0.125, 0.125, 0.125], ["V", "16d", 0.5, 0.5, 0.5], ["Se", "32e", 0.2557, 0.2557, 0.2557]], "relaxed_in": "r²SCAN", "before_relaxation": {"source": "a calculated one from the Alexandria database", "space_group": "Fd-3m", "origin_choice": 2, "cell": {"a": 10.667}, "sites": [["Al", "8a", 0.125, 0.125, 0.125], ["V", "16d", 0.5, 0.5, 0.5], ["Se", "32e", 0.2571, 0.2571, 0.2571]]}}, "notes_on_the_results": {"notes": ["Through its 4 Se, Al shares corners with 12 V. Through its 6 Se, V shares edges with 6 V, and corners with 6 Al."]}, "run_times": {"relaxation_and_ground_state": ["The learned potential PET-OMat, first guess at the structure, which DFT may not use (14 atoms): 10 s on 4 vCPUs (AMD EPYC).", "r²SCAN single point, 14 runs (14 atoms): from 8 s (3×3×3 k-mesh, spin-polarised) to 65 s (4×4×4 k-mesh, spin-polarised, light settings) on 4 vCPUs, summing to 5.6 min.", "r²SCAN single point, 7 runs (spin-polarised): from 7 s (14 atoms, 5×5×5 k-mesh, light settings) to 56 s (28 atoms, 216 k-points) on 16 vCPUs, summing to 2.2 min.", "r²SCAN relaxation, 2 runs (spin-polarised): 10 s (14 atoms, 5×5×5 k-mesh, 4 steps) and 61 s (28 atoms, 64 k-points, 7 steps) on 16 vCPUs.", "r²SCAN single point with band energies (28 atoms, 216 k-points, bands at 66 k-points, spin-polarised): 1.9 min on 16 vCPUs (AMD EPYC).", "Together these used 1.8 vCPU-hours."]}}